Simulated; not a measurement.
{"formula": "AlTaO4", "space_group": "Pbcn", "property": "refractive index and optical absorption", "method": {"name": "r²SCAN by independent particles, moved to HSE06's gap, without excitons, local fields, phonons or spin–orbit coupling", "program": "dft", "known_error": "In our tests on 54 crystals with direct gaps over 1.2 eV, it missed the refractive index measured below the gap by 3% on average, while Abbe numbers were about a quarter too high, and absorption near the edge was often only half the measured."}, "notes": ["The onsets share the error of HSE06's gap. In our tests on 35 oxides of early transition metals to which it gave over 4 eV, HSE06's gap was always wider than the measured one, mostly an edge of absorption, by 1.0 eV on average.", "The remaining notes are on the crystal's structure and ground state.", "In a wide-gap oxide of Ti, V, Nb, Ta, Mo or W, the gap in r²SCAN is typically 0 to 15% below the measured edge of absorption, by our tests."], "structure": {"cell": {"a": 4.473, "b": 11.287, "c": 4.758}, "sites": [["Al", "4c", 0, 0.0652, 0.25], ["Ta", "4c", 0, 0.3319, 0.25], ["O", "8d", 0.2261, 0.1873, 0.081], ["O", "8d", 0.2329, 0.0574, 0.577]], "relaxed_in": "r²SCAN", "starting_structure": "a measured one from the Crystallography Open Database"}, "values": {"refractive_index_at_long_wavelengths": 2.06, "electronic_permittivity": 4.25, "refractive_index_at_589_nm": 2.11, "refractive_index_at_589_nm_by_polarisation": {"along a": 2.15, "along b": 2.07, "along c": 2.09}, "birefringence_at_long_wavelengths": 0.064, "birefringence_at_589_nm": 0.077, "abbe_number": 34, "onset_of_direct_absorption_at_1_per_μm_eV": 5.19, "onset_above_band_gap_eV": 0.19, "onset_of_direct_absorption_at_10_per_μm_eV": 5.43, "direct_absorption_at_589_nm_per_μm": 0, "efficiency_of_an_ideal_solar_cell_0.5_μm_thick_by_direct_absorption_percent": 0.0}, "ground_state": {"method": "r²SCAN", "program": "dft", "energy_above_hull_meV_per_atom": 0, "magnetic_order": "none"}, "notes_on_the_results": {"notes": ["Every transition is moved up by 1.08 eV, which makes the least direct gap 5.04 eV, as in HSE06. The band gap in HSE06 is 4.99 eV, and without phonons nothing is absorbed between the two.", "The transition across r²SCAN's least direct gap, at Γ, is forbidden or nearly so: its Kane energy 2|p|²/m is under 0.01 eV. The first transition at that point whose mean Kane energy is 1 eV or more lies 0.54 eV higher.", "Some polarisation reaches 1 per μm at 5.16 eV, and at 5.36 eV all of them do, a spread of 0.20 eV. By axis, it is first reached at 5.16 eV along a, 5.36 eV along b and 5.23 eV along c.", "Up to 12 eV, the mean ε₂, smoothed, has peaks of 7.6 at 7.0 eV and 5.6 at 11.5 eV."]}, "run_times": {"this_property": ["HSE06 single point with band energies (24 atoms, 30 k-points, bands at 3 k-points): 81 s on 16 vCPUs (AMD EPYC).", "r²SCAN single point with independent-particle optics, 2 runs (24 atoms, 80 k-points): 28 s (1 k-point for the optics, 57 empty bands) and 4.7 min (79 empty bands) on 4 vCPUs.", "Together these used 42 vCPU-minutes."]}}